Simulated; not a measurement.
{"formula": "C24H20N2O10Pb2", "space_group": "P-1", "property": "orbital make-up of the electronic states", "method": {"name": "r²SCAN+rVV10, with Löwdin's projections of the states", "program": "our DFT code", "known_error": "In our tests on 61 crystals, our DFT code and VASP agreed within 0.05 eV on a centre and 1 point on a share nine times in ten, but another choice of orbitals often changes a share by 10 to 60% of itself, and typically moves a centre by 0.1 eV, or by 0.3 for an early metal's d and 0.7 for a metal's p."}, "notes": ["Our DFT code projects the states on free atoms' orbitals, made orthogonal by Löwdin's method, and our own script averages over energy, so counts and shares are approximate.", "A shell's centre is the mean energy of the middle 80% of its filled states, over all its element's atoms, and its marks are the means around their 10% and 90% points. Its count includes its share of the bonds, so a formally empty shell has one too.", "What a shell has below the lowest energy that is counted, as in the 2s bands of N, O and F, is left out, so its count can be short.", "Energies are from the valence-band top, and states are counted down to −12 eV, or −17 for Pb 6s. A shell may have gaps between its marks, so its centre is a mean and needn't be a level. Weight in a distant band can pull a mark far out, and the centre too.", "The shares of the highest filled and the lowest empty state are means over any states that are degenerate with them. Those within 0.3 eV can differ, since a flatter band nearby can outweigh that state.", "The rest of the states lies in shells that aren't named, such as most elements' outer s, or in no orbital, as between the atoms.", "These states are calculated without spin–orbit coupling, which would split Pb 6p.", "The remaining notes are on the crystal's structure and ground state.", "The gap in r²SCAN+rVV10 is typically 20 to 30% too narrow, by our tests.", "With spin–orbit coupling a gap in r²SCAN+rVV10 is usually too narrow, so it needn't be nearer the real one than the gap without."], "structure": {"cell": {"a": 7.159, "b": 8.934, "c": 9.684, "alpha": 77.67, "beta": 71.75, "gamma": 85.48}, "sites": [["N", "2i", 0.2191, 0.4541, 0.055], ["H", "2i", 0.0694, 0.1078, 0.0777], ["H", "2i", 0.1942, 0.5114, 0.4304], ["H", "2i", 0.248, 0.8182, 0.0797], ["H", "2i", 0.2654, 0.2161, 0.9425], ["H", "2i", 0.317, 0.7439, 0.9145], ["H", "2i", 0.2919, 0.1206, 0.1152], ["H", "2i", 0.28, 0.8303, 0.3252], ["H", "2i", 0.4453, 0.6833, 0.0441], ["H", "2i", 0.4825, 0.5291, 0.7529], ["H", "2i", 0.5064, 0.8538, 0.2976], ["Pb", "2i", 0.2528, 0.1152, 0.4638], ["C", "2i", 0.0102, 0.4065, 0.7788], ["C", "2i", 0.0603, 0.6731, 0.7614], ["C", "2i", 0.0697, 0.2694, 0.7071], ["C", "2i", 0.1146, 0.327, 0.1209], ["C", "2i", 0.129, 0.5357, 0.7159], ["C", "2i", 0.1553, 0.8209, 0.6735], ["C", "2i", 0.1645, 0.5836, 0.107], ["C", "2i", 0.189, 0.185, 0.0607], ["C", "2i", 0.2994, 0.7161, 0.0334], ["C", "2i", 0.3198, 0.523, 0.6021], ["C", "2i", 0.3284, 0.5047, 0.4608], ["C", "2i", 0.4918, 0.518, 0.6414], ["O", "2i", 0.0338, 0.7566, 0.3701], ["O", "2i", 0.0416, 0.9165, 0.6175], ["O", "2i", 0.225, 0.1949, 0.7116], ["O", "2i", 0.3299, 0.8518, 0.6511], ["O", "2i", 0.3801, 0.9063, 0.3074]], "relaxed_in": "r²SCAN+rVV10", "starting_structure": "a measured one from the Crystallography Open Database"}, "values": {"filled_shells": {"N 2p": {"electrons_per_atom": 3.6, "centre_eV": -2.86, "lower_mark_eV": -8.8, "upper_mark_eV": -0.2}, "H 1s": {"electrons_per_atom": 0.6, "centre_eV": -4.96, "lower_mark_eV": -9.2, "upper_mark_eV": -2.7}, "Pb 6s": {"electrons_per_atom": 1.9, "centre_eV": -5.33, "lower_mark_eV": -8.4, "upper_mark_eV": -0.8}, "Pb 6p": {"electrons_per_atom": 0.9, "centre_eV": -3.25, "lower_mark_eV": -7.4, "upper_mark_eV": -0.7}, "C 2p": {"electrons_per_atom": 2.6, "centre_eV": -4.6, "lower_mark_eV": -8.9, "upper_mark_eV": -0.8}, "O 2p": {"electrons_per_atom": 4.7, "centre_eV": -3.49, "lower_mark_eV": -7.5, "upper_mark_eV": -0.9}}, "shares_within_0.3_eV_of_the_valence_band_top_percent": {"C 2p": 47, "O 2p": 22, "N 2p": 22, "H 1s": 2, "Pb 6p": 1, "Pb 6s": 1, "the rest": 6}, "shares_within_0.3_eV_of_the_conduction_band_bottom_percent": {"C 2p": 67, "N 2p": 11, "Pb 6p": 7, "O 2p": 7, "H 1s": 3, "the rest": 6}, "shares_of_the_highest_filled_state_percent": {"C 2p": 57, "O 2p": 32, "N 2p": 6, "H 1s": 3, "the rest": 2}, "shares_of_the_lowest_empty_state_percent": {"C 2p": 63, "Pb 6p": 16, "O 2p": 11, "H 1s": 3, "the rest": 6}}, "ground_state": {"method": "r²SCAN+rVV10", "program": "our DFT code", "energy_above_hull_meV_per_atom": 161, "magnetic_order": "none"}, "notes_on_the_results": {"notes": ["The remaining notes are on the crystal's structure and ground state.", "Its volume ends 5% smaller than in the measured structure from which it began. The calculation leaves out thermal and zero-point expansion."]}, "run_times": {"this_property": ["Our DFT code, r²SCAN+rVV10 single point with density of states (58 atoms, 36 k-points, 336-point k-mesh for the density of states): 2.6 min on 16 vCPUs (AMD EPYC)."]}}